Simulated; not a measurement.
{"formula": "Ca2CmO4", "space_group": "Pbam", "property": "refractive index and optical absorption", "method": {"name": "r²SCAN by independent particles, moved to HSE06's gap, without excitons, local fields, phonons or spin–orbit coupling", "program": "dft", "known_error": "We have no test on magnets, and in our tests on 54 other crystals with direct gaps over 1.2 eV, it missed the refractive index measured below the gap by 3% on average."}, "notes": ["Spin–orbit coupling, which is left out, widens the band gap by an estimated 0.11 eV, and may move the onsets by as much.", "The onsets share the error of HSE06's gap. We have no test on such magnets, and in our tests on four magnetic dioxides of actinides HSE06 missed the measured gap by 0.3 eV on average.", "The remaining notes are on the crystal's structure and ground state.", "Nearly all the compounds of Cm from which the hull is built are copies of like elements' compounds, so a missing competing phase is likelier than usual.", "A partly filled 5f shell has several states in r²SCAN, and a calculation can end in one that is up to 0.1 eV per atom above the lowest, with another gap and another ranking of the magnetic orders.", "The ground state's moments on curium are the spins alone, without the orbital moments that spin–orbit coupling brings. The real moments on curium, and their order, may be quite different, or they may vanish.", "r²SCAN puts the filled 5f levels of curium too high and the empty ones too low, so the real gap may be much wider than r²SCAN's, as it was by 1.5 to 2 eV in our tests of three dioxides.", "r²SCAN can choose the wrong magnetic order, or give one to a crystal that really has none."], "caution": "Some of these results are doubtful; see the notes after them.", "values": {"refractive_index_at_long_wavelengths": 2.14, "electronic_permittivity": 4.6, "refractive_index_at_589_nm": 2.4, "refractive_index_at_589_nm_by_polarisation": {"along a": 2.22, "along b": 2.7, "along c": 2.26}, "birefringence_at_long_wavelengths": 0.282, "birefringence_at_589_nm": 0.483, "abbe_number": null, "onset_of_direct_absorption_at_1_per_μm_eV": 1.91, "onset_above_band_gap_eV": 0.14, "onset_of_direct_absorption_at_10_per_μm_eV": 2.28, "direct_absorption_at_589_nm_per_μm": 7.7, "efficiency_of_an_ideal_solar_cell_0.5_μm_thick_by_direct_absorption_percent": 21.7}, "structure": {"cell": {"a": 5.865, "b": 9.658, "c": 3.525}, "sites": [["Ca", "4g", 0.0671, 0.3241, 0], ["Cm", "2b", 0, 0, 0.5], ["O", "4g", 0.2452, 0.0446, 0], ["O", "4h", 0.1464, 0.7998, 0.5]], "relaxed_in": "r²SCAN", "starting_structure": "a guess, made by putting other elements into another crystal's structure, with its cell estimated from like compounds, by learned potentials and a fit to DFT's volumes"}, "ground_state": {"method": "r²SCAN", "program": "dft", "energy_above_hull_meV_per_atom": 20, "magnetic_order": "antiferromagnetic"}, "notes_on_the_results": {"notes": ["Every transition is moved up by 1.27 eV, which makes the least direct gap 1.90 eV, as in HSE06. The band gap in HSE06 is 1.77 eV, and without phonons nothing is absorbed between the two.", "The transition across r²SCAN's least direct gap is weak: its Kane energy 2|p|²/m is 0.02 eV, as a mean over polarisations (0.00 along a, 0.00 along b and 0.05 along c). That is summed over the 2 transitions within about 0.03 eV of the lowest. No transition at that point up to 3.0 eV higher has a mean Kane energy of 1 eV.", "The polarisations' onsets lie close together: their spread, from where one reaches 1 per μm to where all do, is 0.02 eV.", "Up to 9 eV, the mean ε₂, smoothed by 0.1 eV, has 6 peaks, of which the lowest in energy and the most prominent are 2.1 at 2.5 eV, 2.5 at 4.7 eV, 3.3 at 5.6 eV and 3.9 at 8.5 eV.", "Light of 589 nm lies above the direct gap, so the index there is the real part of a complex one, which we haven't tested and which can change fast with the wavelength. The mean index doesn't rise from 656 nm to 486, where it is 2.49 and 2.15, so it has no Abbe number.", "Sunlight (AM1.5G) offers 20.5 mA/cm² above the band gap of 1.77 eV, of which a film 500 nm thick on a mirror, with no reflection at its front, absorbs 16.1 by direct transitions. With only the radiative loss of a perfect absorber with that gap, a film's efficiency would be 21.7%. That is as uncertain as the absorption near the edge.", "The shift exceeds the gap that it corrects, so the strength of the absorption near the edge is uncertain. Where that absorption is strong, the index is uncertain too, even at long wavelengths. In a magnet one shift for all transitions is crude, and those within an ion's own shell, which colour many such crystals, are missing. If p, d or f levels of Cm form a band edge, spin–orbit coupling mixes them, which can brighten a weak or forbidden transition, though not one that parity forbids. r²SCAN misplaces the f levels of Cm, so the transitions from or to them are unreliable."]}, "run_times": {"this_property": ["HSE06 single point with band energies, 2 runs (28 atoms, 24 k-points, bands at 6 k-points, spin-polarised): 12 min each on 16 vCPUs (Intel Xeon).", "PBEsol+U single point, 2 runs (28 atoms, 8 k-points, spin-polarised): 8 to 9 s each on 4 vCPUs (AMD EPYC).", "PBEsol+U search for the lowest filling of the orbitals (28 atoms, 8 k-points, spin-polarised, light settings): 7 s on 4 vCPUs (AMD EPYC).", "r²SCAN single point with independent-particle optics, 2 runs (28 atoms, 96 k-points, spin-polarised): 20 s (1 k-point for the optics, 125 empty bands) and 17 min (173 empty bands, k·p interpolation between the k-points) on 16 vCPUs (AMD EPYC).", "Together these used 11 vCPU-hours."]}}